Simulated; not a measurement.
{"formula": "Mn2FeZnC", "space_group": "P4/mmm", "property": "orbital make-up of the electronic states", "method": {"name": "r²SCAN, with Löwdin's projections of the states", "program": "our DFT code", "known_error": "In our tests on 61 crystals, our DFT code and VASP agreed within 0.05 eV on a centre and 1 point on a share nine times in ten, but another choice of orbitals often changes a share by 10 to 60% of itself, and typically moves a centre by 0.1 eV, or by 0.3 for an early metal's d and 0.7 for a metal's p."}, "notes": ["Our DFT code projects the states on free atoms' orbitals, made orthogonal by Löwdin's method, and our own script averages over energy, so counts and shares are approximate.", "A shell's centre is the mean energy of the middle 80% of its filled states, over all its element's atoms, and its marks are the means around their 10% and 90% points. Its count includes its share of the bonds, so a formally empty shell has one too.", "In our tests against measurement (in arXiv:1505.05245 and arXiv:2007.11150), r²SCAN put the d states of Zn and Cd 1.6 to 3.2 eV too high.", "Energies are from the Fermi level, and states are counted down to −12 eV, or −17 for Zn 3d and C 2p. A shell may have gaps between its marks, so its centre is a mean and needn't be a level. Weight in a distant band can pull a mark far out, and the centre too.", "Densities of states are of both spins, and are converged to about 5%, except beside narrow peaks and in dips. Those at the Fermi level are averaged over about 0.1 eV, so beside a steep edge they take in its tail.", "The rest of the states lies in shells that aren't named, such as most elements' outer s, or in no orbital, as between the atoms. Most metals' empty p shells aren't projected on, so their neighbours' counts and shares take in part of that weight.", "The remaining notes are on the crystal's structure and ground state.", "r²SCAN puts the magnetic metals Cr, Fe and Co too low in energy beside many of their compounds, so one that has been made can seem unstable, most of all where that element is among its competing phases.", "r²SCAN can give a metal moments that are too large, or that the real one lacks, and can choose the wrong order."], "caution": "The crystal's structure or ground state is in some doubt; see the notes after the results.", "structure": {"cell": {"a": 3.987, "c": 3.759}, "sites": [["Mn", "2e", 0, 0.5, 0.5], ["Fe", "1a", 0, 0, 0], ["Zn", "1c", 0.5, 0.5, 0], ["C", "1b", 0, 0, 0.5]], "relaxed_in": "r²SCAN", "starting_structure": "a calculated one from the Alexandria database"}, "values": {"filled_shells": {"Mn 3d": {"electrons_per_atom": 5.6, "centre_eV": -2.71, "lower_mark_eV": -5.1, "upper_mark_eV": -0.8}, "Fe 3d": {"electrons_per_atom": 6.7, "centre_eV": -2.49, "lower_mark_eV": -5.2, "upper_mark_eV": -0.6}, "Zn 3d": {"electrons_per_atom": 10.0, "centre_eV": -7.24, "lower_mark_eV": -7.4, "upper_mark_eV": -6.9}, "C 2p": {"electrons_per_atom": 3.7, "centre_eV": -4.9, "lower_mark_eV": -7.0, "upper_mark_eV": -1.8}}, "states_at_the_fermi_level_per_eV_per_atom": 0.36, "mean_states_per_eV_per_atom_in_ranges_from_the_fermi_level": {"−1.5 to 0 eV": 0.72, "−0.3 to 0 eV": 0.42, "0 to 0.3 eV": 0.35, "0 to 1.5 eV": 0.57}, "shares_at_the_fermi_level_percent": {"Mn 3d": 40, "Fe 3d": 33, "C 2p": 7, "the rest": 19}, "states_at_the_fermi_level_per_eV_per_atom_of_its_element": {"Mn 3d": 0.35, "Fe 3d": 0.59, "Zn 3d": 0.008, "C 2p": 0.13}}, "ground_state": {"method": "r²SCAN", "program": "our DFT code", "energy_above_hull_meV_per_atom": 38, "magnetic_order": "antiferromagnetic"}, "notes_on_the_results": {"notes": ["Within 1.5 eV of the Fermi level the density of states, per eV and atom and averaged over about 0.1 eV, is highest (0.93) at −1.15 eV. Within 1.5 eV of the Fermi level it is lowest (0.26) at +0.55 eV.", "The remaining notes are on the crystal's structure and ground state.", "In its magnetic order, a distortion strains the crystal by up to 0.9% and shifts atoms by up to 0.08 Å, which is averaged out in the structure that is given."]}, "run_times": {"this_property": ["Our DFT code, r²SCAN single point with density of states (20 atoms, 256 k-points, 1,568-point k-mesh for the density of states, spin-polarised): 2.1 min on 16 vCPUs (AMD EPYC)."]}}